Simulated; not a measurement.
{"material": "amorphous Al₀.₇Zr₀.₃O₁N₀.₄₃ on GaN", "family": "amorphous insulators on GaN and silicon carbide", "design": {"channel": "GaN", "host": "Al", "guest": "Zr", "share": 0.3, "nitrogen": 0.3}, "what": "one periodic stack of amorphous Al₀.₇Zr₀.₃O₁N₀.₄₃ and GaN(0001), with two interfaces", "formula": "Al37Ga120Zr16H18N145O59", "method": "Quenched from the melt with the learned potential PET-MAD, and partly relaxed in r²SCAN with the channel's inner planes held. The barriers use this stack's line-up, HSE06 edges for the channel, and dielectric-dependent PBE0 edges for the vibrating glass. The channel is two mirrored halves, whose backs are capped with hydrogen and face each other across a gap.", "check_against_measurements": {"summary": "Barriers for holes were compared with 18 photoemission values from three groups, mostly of simple oxides on GaN. A change of insulator within one group's values was 0.63 eV off, against 1.03 eV for predicting no change, but among the metal oxides alone it was hardly better than predicting no change. Barriers for electrons failed the same check (1.6 eV off, no better than no change), and oxynitrides, the interface's own dipole and the other properties are unchecked.", "properties": {"barrier for holes": {"bar": "missed, with an error in a change of 0.63 eV, where 0.5 was allowed and predicting no change gives 1.03", "least_change_taken_as_resolved": "0.65 eV"}}, "failed": {"barrier for electrons": "an error in a change of 1.63 eV, against a bar of 0.50 and 1.60 for predicting no change"}}, "known_limit": "Against 12 measured cases on GaN and SiC, ten of this method's conduction edges were within about 0.8 eV, as often high as low. MgO's was about 3 eV too low, and that of an oxide of Al and Ti 1.5 eV too high. So a change in the barrier for electrons between insulators was no better than predicting none.", "caveats": ["By our own rule, a cell is partly crystallised if its cations' strongest Bragg peak is over half a perfect crystal's. Glassy ones have 0.15 to 0.4 of it, and some lie between.", "The hybrid's gaps of these glasses can miss those of real films by about 2 eV either way. Silica's is 9.9 eV against a measured 8.9 (Afanas'ev and Stesmans, 2000), and MgO's barriers on GaN are 2.3 eV for holes and 0.1 for electrons, against a measured 1.2 and 2.8 (Supardan and colleagues, 2019)."], "against_photoemission": "This very pair wasn't compared. In the check's Al₂O₃ on GaN, the insulator's conduction edge over the channel's valence edge is 0.13 eV above the median of 3 series of measurements (whose values span 0.8 eV), and the barrier for holes is within 0.1 eV of the median of 2 series of measurements (whose values span 0.8 eV). Nitrogen moves the valence edge, and this design may miss by another amount.", "quench_ps": 13.8, "partly_crystallised": false, "strongest_bragg_peak_of_the_cations": 0.193, "barriers_ev": {"electrons": 1.645, "holes": 0.202}, "r2scan_gap_at_one_k_point_ev": 1.171, "largest_force_left_ev_angstrom": 0.094, "structure_from_learned_potential": {"lattice_angstrom": [[9.567, 5.524, 0.0], [-9.567, 5.524, 0.0], [0.0, 0.0, 46.566]], "sites_fractional": [["Ga", 0.9963, 0.5039, 0.6008], ["Ga", 0.1691, 0.8348, 0.6025], ["Ga", 0.0005, 0.0014, 0.5993], ["Ga", 0.1747, 0.3374, 0.6036], ["Ga", 0.3326, 0.6684, 0.5997], ["Ga", 0.3352, 0.1673, 0.5994], ["Ga", 0.5039, 0.4992, 0.6014], ["Ga", 0.6592, 0.8349, 0.6029], ["Ga", 0.5044, 0.0072, 0.6036], ["Ga", 0.6688, 0.3373, 0.6033], ["Ga", 0.8318, 0.6724, 0.6017], ["Ga", 0.8408, 0.1744, 0.6045], ["N", 0.1666, 0.6693, 0.5876], ["N", 0.335, 0.9999, 0.5883], ["N", 0.1676, 0.1695, 0.588], ["N", 0.3365, 0.5024, 0.5884], ["N", 0.4982, 0.8381, 0.5885], ["N", 0.5023, 0.3322, 0.5874], ["N", 0.6655, 0.6731, 0.5884], ["N", 0.8301, 0.0011, 0.59], ["N", 0.673, 0.171, 0.5896], ["N", 0.8298, 0.505, 0.5874], ["N", 0.0027, 0.8354, 0.5881], ["N", 0.0067, 0.3378, 0.5894], ["Ga", 0.1663, 0.6671, 0.5461], ["Ga", 0.3338, 0.9993, 0.5466], ["Ga", 0.1672, 0.1678, 0.5461], ["Ga", 0.3335, 0.4997, 0.5465], ["Ga", 0.5002, 0.8345, 0.5465], ["Ga", 0.5014, 0.3335, 0.5461], ["Ga", 0.6666, 0.6676, 0.5466], ["Ga", 0.8319, 0.0002, 0.5471], ["Ga", 0.6677, 0.1676, 0.5475], ["Ga", 0.8322, 0.5002, 0.5463], ["Ga", 0.0004, 0.8327, 0.5463], ["Ga", 0.0009, 0.3335, 0.5472], ["N", 0.0, 0.5, 0.533], ["N", 0.1667, 0.8333, 0.533], ["N", 0.0, 0.0, 0.533], ["N", 0.1667, 0.3333, 0.533], ["N", 0.3333, 0.6667, 0.533], ["N", 0.3333, 0.1667, 0.533], ["N", 0.5, 0.5, 0.533], ["N", 0.6667, 0.8333, 0.533], ["N", 0.5, 0.0, 0.533], ["N", 0.6667, 0.3333, 0.533], ["N", 0.8333, 0.6667, 0.533], ["N", 0.8333, 0.1667, 0.533], ["Ga", 0.0, 0.5, 0.491], ["Ga", 0.1667, 0.8333, 0.491], ["Ga", 0.0, 0.0, 0.491], ["Ga", 0.1667, 0.3333, 0.491], ["Ga", 0.3333, 0.6667, 0.491], ["Ga", 0.3333, 0.1667, 0.491], ["Ga", 0.5, 0.5, 0.491], ["Ga", 0.6667, 0.8333, 0.491], ["Ga", 0.5, 0.0, 0.491], ["Ga", 0.6667, 0.3333, 0.491], ["Ga", 0.8333, 0.6667, 0.491], ["Ga", 0.8333, 0.1667, 0.491], ["N", 0.1667, 0.6667, 0.4772], ["N", 0.3333, 1.0, 0.4772], ["N", 0.1667, 0.1667, 0.4772], ["N", 0.3333, 0.5, 0.4772], ["N", 0.5, 0.8333, 0.4772], ["N", 0.5, 0.3333, 0.4772], ["N", 0.6667, 0.6667, 0.4772], ["N", 0.8333, 1.0, 0.4772], ["N", 0.6667, 0.1667, 0.4772], ["N", 0.8333, 0.5, 0.4772], ["N", 0.0, 0.8333, 0.4772], ["N", 1.0, 0.3333, 0.4772], ["Ga", 0.1667, 0.6667, 0.4352], ["Ga", 0.3333, 1.0, 0.4352], ["Ga", 0.1667, 0.1667, 0.4352], ["Ga", 0.3333, 0.5, 0.4352], ["Ga", 0.5, 0.8333, 0.4352], ["Ga", 0.5, 0.3333, 0.4352], ["Ga", 0.6667, 0.6667, 0.4352], ["Ga", 0.8333, 1.0, 0.4352], ["Ga", 0.6667, 0.1667, 0.4352], ["Ga", 0.8333, 0.5, 0.4352], ["Ga", 0.0, 0.8333, 0.4352], ["Ga", 1.0, 0.3333, 0.4352], ["N", 0.0, 0.5, 0.4215], ["N", 0.1667, 0.8333, 0.4215], ["N", 0.0, 0.0, 0.4215], ["N", 0.1667, 0.3333, 0.4215], ["N", 0.3333, 0.6667, 0.4215], ["N", 0.3333, 0.1667, 0.4215], ["N", 0.5, 0.5, 0.4215], ["N", 0.6667, 0.8333, 0.4215], ["N", 0.5, 0.0, 0.4215], ["N", 0.6667, 0.3333, 0.4215], ["N", 0.8333, 0.6667, 0.4215], ["N", 0.8333, 0.1667, 0.4215], ["Ga", 0.0, 0.5, 0.3794], ["Ga", 0.1667, 0.8333, 0.3794], ["Ga", 0.0, 0.0, 0.3794], ["Ga", 0.1667, 0.3333, 0.3794], ["Ga", 0.3333, 0.6667, 0.3794], ["Ga", 0.3333, 0.1667, 0.3794], ["Ga", 0.5, 0.5, 0.3794], ["Ga", 0.6667, 0.8333, 0.3794], ["Ga", 0.5, 0.0, 0.3794], ["Ga", 0.6667, 0.3333, 0.3794], ["Ga", 0.8333, 0.6667, 0.3794], ["Ga", 0.8333, 0.1667, 0.3794], ["N", 0.1667, 0.6667, 0.3657], ["N", 0.3333, 1.0, 0.3657], ["N", 0.1667, 0.1667, 0.3657], ["N", 0.3333, 0.5, 0.3657], ["N", 0.5, 0.8333, 0.3657], ["N", 0.5, 0.3333, 0.3657], ["N", 0.6667, 0.6667, 0.3657], ["N", 0.8333, 1.0, 0.3657], ["N", 0.6667, 0.1667, 0.3657], ["N", 0.8333, 0.5, 0.3657], ["N", 0.0, 0.8333, 0.3657], ["N", 1.0, 0.3333, 0.3657], ["H", 0.3333, 1.0, 0.3438], ["H", 0.1667, 0.1667, 0.3438], ["H", 0.3333, 0.5, 0.3438], ["H", 0.5, 0.8333, 0.3438], ["H", 0.6667, 0.6667, 0.3438], ["H", 0.6667, 0.1667, 0.3438], ["H", 0.8333, 0.5, 0.3438], ["H", 0.0, 0.8333, 0.3438], ["H", 1.0, 0.3333, 0.3438], ["Ga", 0.9977, 0.4877, 0.9977], ["Ga", 0.1591, 0.8226, 0.9941], ["Ga", 0.9991, 0.9972, 0.9983], ["Ga", 0.1701, 0.3309, 0.0029], ["Ga", 0.3321, 0.662, 0.0019], ["Ga", 0.3266, 0.1568, 0.999], ["Ga", 0.4948, 0.4981, 0.0014], ["Ga", 0.6685, 0.8287, 0.0024], ["Ga", 0.4962, 0.9896, 0.999], ["Ga", 0.6577, 0.329, 0.9975], ["Ga", 0.8319, 0.6622, 0.0023], ["Ga", 0.8271, 0.1608, 0.0015], ["N", 0.1609, 0.6608, 0.0125], ["N", 0.3265, 0.9894, 0.0119], ["N", 0.1653, 0.1599, 0.0138], ["N", 0.3342, 0.4999, 0.0164], ["N", 0.5012, 0.8295, 0.0145], ["N", 0.4921, 0.327, 0.0126], ["N", 0.6655, 0.6616, 0.0152], ["N", 0.8346, 0.9977, 0.014], ["N", 0.6595, 0.1642, 0.0132], ["N", 0.8283, 0.4903, 0.0125], ["N", 0.9995, 0.8313, 0.0129], ["N", 0.9977, 0.3255, 0.014], ["Ga", 0.1651, 0.6667, 0.0547], ["Ga", 0.3316, 0.9975, 0.0545], ["Ga", 0.1667, 0.1652, 0.0558], ["Ga", 0.3341, 0.5007, 0.0571], ["Ga", 0.5001, 0.8333, 0.0561], ["Ga", 0.499, 0.332, 0.0552], ["Ga", 0.6666, 0.6661, 0.0566], ["Ga", 0.8347, 0.0001, 0.0559], ["Ga", 0.6651, 0.1666, 0.0553], ["Ga", 0.8327, 0.4977, 0.0551], ["Ga", 0.0015, 0.834, 0.0549], ["Ga", 0.9998, 0.3332, 0.0559], ["N", 0.0, 0.5, 0.0695], ["N", 0.1667, 0.8333, 0.0695], ["N", 0.0, 0.0, 0.0695], ["N", 0.1667, 0.3333, 0.0695], ["N", 0.3333, 0.6667, 0.0695], ["N", 0.3333, 0.1667, 0.0695], ["N", 0.5, 0.5, 0.0695], ["N", 0.6667, 0.8333, 0.0695], ["N", 0.5, 0.0, 0.0695], ["N", 0.6667, 0.3333, 0.0695], ["N", 0.8333, 0.6667, 0.0695], ["N", 0.8333, 0.1667, 0.0695], ["Ga", 0.0, 0.5, 0.1115], ["Ga", 0.1667, 0.8333, 0.1115], ["Ga", 0.0, 0.0, 0.1115], ["Ga", 0.1667, 0.3333, 0.1115], ["Ga", 0.3333, 0.6667, 0.1115], ["Ga", 0.3333, 0.1667, 0.1115], ["Ga", 0.5, 0.5, 0.1115], ["Ga", 0.6667, 0.8333, 0.1115], ["Ga", 0.5, 0.0, 0.1115], ["Ga", 0.6667, 0.3333, 0.1115], ["Ga", 0.8333, 0.6667, 0.1115], ["Ga", 0.8333, 0.1667, 0.1115], ["N", 0.1667, 0.6667, 0.1253], ["N", 0.3333, 1.0, 0.1253], ["N", 0.1667, 0.1667, 0.1253], ["N", 0.3333, 0.5, 0.1253], ["N", 0.5, 0.8333, 0.1253], ["N", 0.5, 0.3333, 0.1253], ["N", 0.6667, 0.6667, 0.1253], ["N", 0.8333, 1.0, 0.1253], ["N", 0.6667, 0.1667, 0.1253], ["N", 0.8333, 0.5, 0.1253], ["N", 0.0, 0.8333, 0.1253], ["N", 1.0, 0.3333, 0.1253], ["Ga", 0.1667, 0.6667, 0.1673], ["Ga", 0.3333, 1.0, 0.1673], ["Ga", 0.1667, 0.1667, 0.1673], ["Ga", 0.3333, 0.5, 0.1673], ["Ga", 0.5, 0.8333, 0.1673], ["Ga", 0.5, 0.3333, 0.1673], ["Ga", 0.6667, 0.6667, 0.1673], ["Ga", 0.8333, 1.0, 0.1673], ["Ga", 0.6667, 0.1667, 0.1673], ["Ga", 0.8333, 0.5, 0.1673], ["Ga", 0.0, 0.8333, 0.1673], ["Ga", 1.0, 0.3333, 0.1673], ["N", 0.0, 0.5, 0.1811], ["N", 0.1667, 0.8333, 0.1811], ["N", 0.0, 0.0, 0.1811], ["N", 0.1667, 0.3333, 0.1811], ["N", 0.3333, 0.6667, 0.1811], ["N", 0.3333, 0.1667, 0.1811], ["N", 0.5, 0.5, 0.1811], ["N", 0.6667, 0.8333, 0.1811], ["N", 0.5, 0.0, 0.1811], ["N", 0.6667, 0.3333, 0.1811], ["N", 0.8333, 0.6667, 0.1811], ["N", 0.8333, 0.1667, 0.1811], ["Ga", 0.0, 0.5, 0.2231], ["Ga", 0.1667, 0.8333, 0.2231], ["Ga", 0.0, 0.0, 0.2231], ["Ga", 0.1667, 0.3333, 0.2231], ["Ga", 0.3333, 0.6667, 0.2231], ["Ga", 0.3333, 0.1667, 0.2231], ["Ga", 0.5, 0.5, 0.2231], ["Ga", 0.6667, 0.8333, 0.2231], ["Ga", 0.5, 0.0, 0.2231], ["Ga", 0.6667, 0.3333, 0.2231], ["Ga", 0.8333, 0.6667, 0.2231], ["Ga", 0.8333, 0.1667, 0.2231], ["N", 0.1667, 0.6667, 0.2368], ["N", 0.3333, 1.0, 0.2368], ["N", 0.1667, 0.1667, 0.2368], ["N", 0.3333, 0.5, 0.2368], ["N", 0.5, 0.8333, 0.2368], ["N", 0.5, 0.3333, 0.2368], ["N", 0.6667, 0.6667, 0.2368], ["N", 0.8333, 1.0, 0.2368], ["N", 0.6667, 0.1667, 0.2368], ["N", 0.8333, 0.5, 0.2368], ["N", 0.0, 0.8333, 0.2368], ["N", 1.0, 0.3333, 0.2368], ["H", 0.3333, 1.0, 0.2587], ["H", 0.1667, 0.1667, 0.2587], ["H", 0.3333, 0.5, 0.2587], ["H", 0.5, 0.8333, 0.2587], ["H", 0.6667, 0.6667, 0.2587], ["H", 0.6667, 0.1667, 0.2587], ["H", 0.8333, 0.5, 0.2587], ["H", 0.0, 0.8333, 0.2587], ["H", 1.0, 0.3333, 0.2587], ["Zr", 0.0675, 0.0116, 0.7804], ["N", 0.9857, 0.4717, 0.9566], ["O", 0.1829, 0.9141, 0.7876], ["Zr", 0.5043, 0.4105, 0.9263], ["O", 0.1295, 0.7997, 0.7296], ["N", 0.3472, 0.775, 0.6952], ["O", 0.9251, 0.1686, 0.865], ["Al", 0.0061, 0.8439, 0.6543], ["N", 0.0041, 0.7719, 0.8691], ["Zr", 0.8693, 0.232, 0.7933], ["O", 0.66, 0.9812, 0.8595], ["Al", 0.8676, 0.4336, 0.8903], ["Al", 0.9622, 0.6276, 0.9478], ["O", 0.6603, 0.6732, 0.8407], ["O", 0.819, 0.1309, 0.7501], ["N", 0.8679, 0.1894, 0.6464], ["Al", 0.5483, 0.5377, 0.8169], ["N", 0.7515, 0.3503, 0.7962], ["O", 0.193, 0.312, 0.8573], ["Al", 0.734, 0.9574, 0.7656], ["N", 0.1264, 0.5054, 0.6816], ["Al", 0.5815, 0.322, 0.8608], ["Al", 0.2761, 0.5117, 0.663], ["O", 0.2756, 0.4968, 0.7341], ["O", 0.6067, 0.8121, 0.6443], ["O", 0.4117, 0.9968, 0.7407], ["Al", 0.7787, 0.1018, 0.8872], ["N", 0.8324, 0.6913, 0.6433], ["Al", 0.4853, 0.8537, 0.6651], ["Zr", 0.7813, 0.9159, 0.835], ["O", 0.2031, 0.0778, 0.7409], ["O", 0.2815, 0.7237, 0.7616], ["Zr", 0.782, 0.6704, 0.8749], ["N", 0.5017, 0.9764, 0.9577], ["O", 0.6742, 0.7999, 0.7895], ["O", 0.8204, 0.0254, 0.9171], ["Al", 0.1573, 0.6654, 0.6572], ["Zr", 0.1457, 0.7364, 0.8949], ["Al", 0.0343, 0.9562, 0.8767], ["Al", 0.3776, 0.3204, 0.6569], ["Al", 0.1674, 0.988, 0.9383], ["O", 0.8215, 0.6501, 0.9619], ["O", 0.023, 0.2055, 0.7036], ["N", 0.7741, 0.2555, 0.9053], ["Zr", 0.4524, 0.7432, 0.7856], ["Al", 0.3901, 0.4553, 0.7143], ["N", 0.7696, 0.4576, 0.8598], ["Al", 0.794, 0.7349, 0.7811], ["Al", 0.6849, 0.1354, 0.666], ["O", 0.0649, 0.2926, 0.7678], ["Al", 0.8272, 0.5253, 0.6546], ["N", 0.8505, 0.8841, 0.8706], ["N", 0.1194, 0.8057, 0.9525], ["O", 0.4209, 0.3862, 0.7462], ["N", 0.2071, 0.3322, 0.6459], ["O", 0.2602, 0.8366, 0.8568], ["Al", 0.5583, 0.2545, 0.8081], ["Zr", 0.6312, 0.6576, 0.6632], ["Al", 0.1753, 0.9617, 0.712], ["O", 0.3216, 0.4078, 0.9123], ["N", 0.7149, 0.0452, 0.8026], ["O", 0.0442, 0.4826, 0.879], ["O", 0.3279, 0.0501, 0.6924], ["Zr", 0.1883, 0.6167, 0.7209], ["N", 0.5045, 0.0133, 0.6448], ["Al", 0.4876, 0.1267, 0.9484], ["N", 0.6552, 0.5917, 0.9114], ["Al", 0.729, 0.4608, 0.7695], ["N", 0.5261, 0.1432, 0.8404], ["O", 0.9772, 0.087, 0.8126], ["O", 0.0305, 0.282, 0.9262], ["Al", 0.686, 0.6771, 0.9474], ["O", 0.53, 0.5303, 0.9623], ["Al", 0.4867, 0.9111, 0.7206], ["O", 0.5187, 0.3717, 0.8287], ["O", 0.7997, 0.1407, 0.962], ["Al", 0.5768, 0.0119, 0.8304], ["Al", 0.0424, 0.3438, 0.86], ["Al", 0.8702, 0.4577, 0.8272], ["O", 0.0198, 0.898, 0.6911], ["O", 0.4673, 0.208, 0.776], ["O", 0.6596, 0.5543, 0.7877], ["O", 0.4413, 0.8576, 0.8145], ["O", 0.226, 0.2118, 0.797], ["O", 0.6671, 0.3603, 0.7359], ["Al", 0.2564, 0.8695, 0.7593], ["Al", 0.3403, 0.0132, 0.6565], ["O", 0.342, 0.1614, 0.6398], ["Zr", 0.2777, 0.3868, 0.7741], ["O", 0.6987, 0.6845, 0.7037], ["O", 0.552, 0.8523, 0.9176], ["O", 0.7952, 0.2842, 0.6883], ["O", 0.5671, 0.863, 0.7477], ["Al", 0.818, 0.4053, 0.7153], ["N", 0.8775, 0.5631, 0.6932], ["N", 0.1236, 0.084, 0.9063], ["O", 0.3385, 0.6575, 0.9625], ["O", 0.9686, 0.422, 0.7329], ["O", 0.0314, 0.0217, 0.9584], ["O", 0.6966, 0.8312, 0.9623], ["O", 0.2652, 0.6699, 0.9136], ["O", 0.2748, 0.9477, 0.9075], ["O", 0.9727, 0.3672, 0.8267], ["O", 0.3866, 0.3156, 0.6946], ["Al", 0.4016, 0.7974, 0.937], ["O", 0.3128, 0.6648, 0.6406], ["O", 0.8528, 0.6359, 0.7564], ["O", 0.611, 0.9896, 0.6913], ["N", 0.3983, 0.5455, 0.8], ["O", 0.6034, 0.3035, 0.9562], ["O", 0.3275, 0.1229, 0.9564], ["O", 0.8806, 0.9042, 0.7563], ["O", 0.9965, 0.6196, 0.8146], ["Al", 0.8784, 0.2906, 0.9388], ["Zr", 0.8814, 0.7157, 0.7168], ["Al", 0.1441, 0.1751, 0.8317], ["Al", 0.9506, 0.3799, 0.665], ["Al", 0.9747, 0.262, 0.7345], ["Zr", 0.3434, 0.0479, 0.8683], ["O", 0.9301, 0.8343, 0.8065], ["N", 0.4367, 0.2605, 0.8882], ["Al", 0.9962, 0.1063, 0.929], ["Zr", 0.4335, 0.2061, 0.7361], ["O", 0.9302, 0.5946, 0.9106], ["Zr", 0.0259, 0.1596, 0.6639], ["Zr", 0.2007, 0.4748, 0.9373], ["O", 0.6998, 0.3524, 0.6425], ["O", 0.2266, 0.3644, 0.966], ["N", 0.9869, 0.5272, 0.6402], ["O", 0.4262, 0.57, 0.6849], ["N", 0.5146, 0.4813, 0.6409], ["Al", 0.677, 0.9652, 0.9424], ["N", 0.1721, 0.8407, 0.6451], ["Al", 0.2574, 0.2588, 0.8896], ["O", 0.0085, 0.9948, 0.6399], ["N", 0.1758, 0.0425, 0.8475], ["Zr", 0.0958, 0.8057, 0.8291]]}, "structure_after_r2scan": {"lattice_angstrom": [[9.567, 5.524, 0.0], [-9.567, 5.524, 0.0], [0.0, 0.0, 46.566]], "sites_fractional": [["Ga", 0.9961, 0.5034, 0.6012], ["Ga", 0.1711, 0.8365, 0.6025], ["Ga", 0.0019, 0.0018, 0.6], ["Ga", 0.1775, 0.3399, 0.6042], ["Ga", 0.3337, 0.6684, 0.5995], ["Ga", 0.3357, 0.1682, 0.6], ["Ga", 0.5069, 0.5, 0.6022], ["Ga", 0.6617, 0.8377, 0.6032], ["Ga", 0.5067, 0.0079, 0.6038], ["Ga", 0.6682, 0.3348, 0.6039], ["Ga", 0.8334, 0.6736, 0.6025], ["Ga", 0.8455, 0.1776, 0.6051], ["N", 0.1666, 0.6697, 0.5877], ["N", 0.3371, 0.0017, 0.5885], ["N", 0.1685, 0.1705, 0.5884], ["N", 0.3395, 0.5031, 0.5885], ["N", 0.4999, 0.8387, 0.5886], ["N", 0.5036, 0.332, 0.5877], ["N", 0.6676, 0.6751, 0.5888], ["N", 0.8326, 0.0033, 0.5904], ["N", 0.6761, 0.1721, 0.5897], ["N", 0.8285, 0.5039, 0.5881], ["N", 0.0041, 0.8364, 0.5883], ["N", 0.0096, 0.3401, 0.5893], ["Ga", 0.1661, 0.6671, 0.5462], ["Ga", 0.334, 0.9997, 0.5467], ["Ga", 0.1672, 0.1681, 0.5464], ["Ga", 0.3338, 0.4995, 0.5467], ["Ga", 0.5005, 0.8348, 0.5466], ["Ga", 0.5015, 0.3334, 0.5464], ["Ga", 0.6668, 0.6679, 0.5469], ["Ga", 0.8323, 0.0007, 0.5473], ["Ga", 0.6683, 0.1679, 0.5476], ["Ga", 0.8317, 0.5, 0.5467], ["Ga", 0.0005, 0.8329, 0.5465], ["Ga", 0.0014, 0.3339, 0.5473], ["N", 0.0, 0.5, 0.533], ["N", 0.1667, 0.8333, 0.533], ["N", 0.0, 0.0, 0.533], ["N", 0.1667, 0.3333, 0.533], ["N", 0.3333, 0.6667, 0.533], ["N", 0.3333, 0.1667, 0.533], ["N", 0.5, 0.5, 0.533], ["N", 0.6667, 0.8333, 0.533], ["N", 0.5, 0.0, 0.533], ["N", 0.6667, 0.3333, 0.533], ["N", 0.8333, 0.6667, 0.533], ["N", 0.8333, 0.1667, 0.533], ["Ga", 0.0, 0.5, 0.491], ["Ga", 0.1667, 0.8333, 0.491], ["Ga", 0.0, 0.0, 0.491], ["Ga", 0.1667, 0.3333, 0.491], ["Ga", 0.3333, 0.6667, 0.491], ["Ga", 0.3333, 0.1667, 0.491], ["Ga", 0.5, 0.5, 0.491], ["Ga", 0.6667, 0.8333, 0.491], ["Ga", 0.5, 0.0, 0.491], ["Ga", 0.6667, 0.3333, 0.491], ["Ga", 0.8333, 0.6667, 0.491], ["Ga", 0.8333, 0.1667, 0.491], ["N", 0.1667, 0.6667, 0.4772], ["N", 0.3333, 1.0, 0.4772], ["N", 0.1667, 0.1667, 0.4772], ["N", 0.3333, 0.5, 0.4772], ["N", 0.5, 0.8333, 0.4772], ["N", 0.5, 0.3333, 0.4772], ["N", 0.6667, 0.6667, 0.4772], ["N", 0.8333, 1.0, 0.4772], ["N", 0.6667, 0.1667, 0.4772], ["N", 0.8333, 0.5, 0.4772], ["N", 0.0, 0.8333, 0.4772], ["N", 1.0, 0.3333, 0.4772], ["Ga", 0.1667, 0.6667, 0.4352], ["Ga", 0.3333, 1.0, 0.4352], ["Ga", 0.1667, 0.1667, 0.4352], ["Ga", 0.3333, 0.5, 0.4352], ["Ga", 0.5, 0.8333, 0.4352], ["Ga", 0.5, 0.3333, 0.4352], ["Ga", 0.6667, 0.6667, 0.4352], ["Ga", 0.8333, 1.0, 0.4352], ["Ga", 0.6667, 0.1667, 0.4352], ["Ga", 0.8333, 0.5, 0.4352], ["Ga", 0.0, 0.8333, 0.4352], ["Ga", 1.0, 0.3333, 0.4352], ["N", 0.0, 0.5, 0.4215], ["N", 0.1667, 0.8333, 0.4215], ["N", 0.0, 0.0, 0.4215], ["N", 0.1667, 0.3333, 0.4215], ["N", 0.3333, 0.6667, 0.4215], ["N", 0.3333, 0.1667, 0.4215], ["N", 0.5, 0.5, 0.4215], ["N", 0.6667, 0.8333, 0.4215], ["N", 0.5, 0.0, 0.4215], ["N", 0.6667, 0.3333, 0.4215], ["N", 0.8333, 0.6667, 0.4215], ["N", 0.8333, 0.1667, 0.4215], ["Ga", 0.0, 0.5, 0.3794], ["Ga", 0.1667, 0.8333, 0.3794], ["Ga", 0.0, 0.0, 0.3794], ["Ga", 0.1667, 0.3333, 0.3794], ["Ga", 0.3333, 0.6667, 0.3794], ["Ga", 0.3333, 0.1667, 0.3794], ["Ga", 0.5, 0.5, 0.3794], ["Ga", 0.6667, 0.8333, 0.3794], ["Ga", 0.5, 0.0, 0.3794], ["Ga", 0.6667, 0.3333, 0.3794], ["Ga", 0.8333, 0.6667, 0.3794], ["Ga", 0.8333, 0.1667, 0.3794], ["N", 0.1667, 0.6667, 0.3657], ["N", 0.3333, 1.0, 0.3657], ["N", 0.1667, 0.1667, 0.3657], ["N", 0.3333, 0.5, 0.3657], ["N", 0.5, 0.8333, 0.3657], ["N", 0.5, 0.3333, 0.3657], ["N", 0.6667, 0.6667, 0.3657], ["N", 0.8333, 1.0, 0.3657], ["N", 0.6667, 0.1667, 0.3657], ["N", 0.8333, 0.5, 0.3657], ["N", 0.0, 0.8333, 0.3657], ["N", 1.0, 0.3333, 0.3657], ["H", 0.3333, 1.0, 0.3438], ["H", 0.1667, 0.1667, 0.3438], ["H", 0.3333, 0.5, 0.3438], ["H", 0.5, 0.8333, 0.3438], ["H", 0.6667, 0.6667, 0.3438], ["H", 0.6667, 0.1667, 0.3438], ["H", 0.8333, 0.5, 0.3438], ["H", 0.0, 0.8333, 0.3438], ["H", 1.0, 0.3333, 0.3438], ["Ga", 0.9955, 0.4886, 0.9979], ["Ga", 0.1619, 0.8279, 0.9945], ["Ga", 0.9962, 0.0001, 0.9997], ["Ga", 0.1696, 0.3323, 0.003], ["Ga", 0.3311, 0.6613, 0.002], ["Ga", 0.3279, 0.1585, 1.0], ["Ga", 0.4961, 0.5001, 0.0009], ["Ga", 0.6694, 0.8302, 0.0032], ["Ga", 0.4984, 0.9903, 0.9985], ["Ga", 0.6528, 0.324, 0.996], ["Ga", 0.8309, 0.6619, 0.0024], ["Ga", 0.8276, 0.1633, 0.0017], ["N", 0.1605, 0.6632, 0.0122], ["N", 0.3289, 0.9903, 0.0124], ["N", 0.1653, 0.1614, 0.0143], ["N", 0.335, 0.5002, 0.0164], ["N", 0.5007, 0.8287, 0.0146], ["N", 0.4932, 0.329, 0.0125], ["N", 0.6659, 0.6625, 0.0154], ["N", 0.8337, 0.0005, 0.015], ["N", 0.6592, 0.1645, 0.0132], ["N", 0.8249, 0.4888, 0.0124], ["N", 0.0001, 0.8332, 0.0126], ["N", 0.9979, 0.3276, 0.0143], ["Ga", 0.165, 0.667, 0.0546], ["Ga", 0.3321, 0.9973, 0.0546], ["Ga", 0.1668, 0.1658, 0.0559], ["Ga", 0.3343, 0.5007, 0.057], ["Ga", 0.4999, 0.8334, 0.0561], ["Ga", 0.4997, 0.3327, 0.055], ["Ga", 0.6665, 0.666, 0.0566], ["Ga", 0.8344, 0.0007, 0.0564], ["Ga", 0.6648, 0.1669, 0.0551], ["Ga", 0.8317, 0.497, 0.0548], ["Ga", 0.0016, 0.8341, 0.0549], ["Ga", 0.9997, 0.3333, 0.0559], ["N", 0.0, 0.5, 0.0695], ["N", 0.1667, 0.8333, 0.0695], ["N", 0.0, 0.0, 0.0695], ["N", 0.1667, 0.3333, 0.0695], ["N", 0.3333, 0.6667, 0.0695], ["N", 0.3333, 0.1667, 0.0695], ["N", 0.5, 0.5, 0.0695], ["N", 0.6667, 0.8333, 0.0695], ["N", 0.5, 0.0, 0.0695], ["N", 0.6667, 0.3333, 0.0695], ["N", 0.8333, 0.6667, 0.0695], ["N", 0.8333, 0.1667, 0.0695], ["Ga", 0.0, 0.5, 0.1115], ["Ga", 0.1667, 0.8333, 0.1115], ["Ga", 0.0, 0.0, 0.1115], ["Ga", 0.1667, 0.3333, 0.1115], ["Ga", 0.3333, 0.6667, 0.1115], ["Ga", 0.3333, 0.1667, 0.1115], ["Ga", 0.5, 0.5, 0.1115], ["Ga", 0.6667, 0.8333, 0.1115], ["Ga", 0.5, 0.0, 0.1115], ["Ga", 0.6667, 0.3333, 0.1115], ["Ga", 0.8333, 0.6667, 0.1115], ["Ga", 0.8333, 0.1667, 0.1115], ["N", 0.1667, 0.6667, 0.1253], ["N", 0.3333, 1.0, 0.1253], ["N", 0.1667, 0.1667, 0.1253], ["N", 0.3333, 0.5, 0.1253], ["N", 0.5, 0.8333, 0.1253], ["N", 0.5, 0.3333, 0.1253], ["N", 0.6667, 0.6667, 0.1253], ["N", 0.8333, 1.0, 0.1253], ["N", 0.6667, 0.1667, 0.1253], ["N", 0.8333, 0.5, 0.1253], ["N", 0.0, 0.8333, 0.1253], ["N", 1.0, 0.3333, 0.1253], ["Ga", 0.1667, 0.6667, 0.1673], ["Ga", 0.3333, 1.0, 0.1673], ["Ga", 0.1667, 0.1667, 0.1673], ["Ga", 0.3333, 0.5, 0.1673], ["Ga", 0.5, 0.8333, 0.1673], ["Ga", 0.5, 0.3333, 0.1673], ["Ga", 0.6667, 0.6667, 0.1673], ["Ga", 0.8333, 1.0, 0.1673], ["Ga", 0.6667, 0.1667, 0.1673], ["Ga", 0.8333, 0.5, 0.1673], ["Ga", 0.0, 0.8333, 0.1673], ["Ga", 1.0, 0.3333, 0.1673], ["N", 0.0, 0.5, 0.1811], ["N", 0.1667, 0.8333, 0.1811], ["N", 0.0, 0.0, 0.1811], ["N", 0.1667, 0.3333, 0.1811], ["N", 0.3333, 0.6667, 0.1811], ["N", 0.3333, 0.1667, 0.1811], ["N", 0.5, 0.5, 0.1811], ["N", 0.6667, 0.8333, 0.1811], ["N", 0.5, 0.0, 0.1811], ["N", 0.6667, 0.3333, 0.1811], ["N", 0.8333, 0.6667, 0.1811], ["N", 0.8333, 0.1667, 0.1811], ["Ga", 0.0, 0.5, 0.2231], ["Ga", 0.1667, 0.8333, 0.2231], ["Ga", 0.0, 0.0, 0.2231], ["Ga", 0.1667, 0.3333, 0.2231], ["Ga", 0.3333, 0.6667, 0.2231], ["Ga", 0.3333, 0.1667, 0.2231], ["Ga", 0.5, 0.5, 0.2231], ["Ga", 0.6667, 0.8333, 0.2231], ["Ga", 0.5, 0.0, 0.2231], ["Ga", 0.6667, 0.3333, 0.2231], ["Ga", 0.8333, 0.6667, 0.2231], ["Ga", 0.8333, 0.1667, 0.2231], ["N", 0.1667, 0.6667, 0.2368], ["N", 0.3333, 1.0, 0.2368], ["N", 0.1667, 0.1667, 0.2368], ["N", 0.3333, 0.5, 0.2368], ["N", 0.5, 0.8333, 0.2368], ["N", 0.5, 0.3333, 0.2368], ["N", 0.6667, 0.6667, 0.2368], ["N", 0.8333, 1.0, 0.2368], ["N", 0.6667, 0.1667, 0.2368], ["N", 0.8333, 0.5, 0.2368], ["N", 0.0, 0.8333, 0.2368], ["N", 1.0, 0.3333, 0.2368], ["H", 0.3333, 1.0, 0.2587], ["H", 0.1667, 0.1667, 0.2587], ["H", 0.3333, 0.5, 0.2587], ["H", 0.5, 0.8333, 0.2587], ["H", 0.6667, 0.6667, 0.2587], ["H", 0.6667, 0.1667, 0.2587], ["H", 0.8333, 0.5, 0.2587], ["H", 0.0, 0.8333, 0.2587], ["H", 1.0, 0.3333, 0.2587], ["Zr", 0.0931, 0.0231, 0.782], ["N", 0.9806, 0.4753, 0.9573], ["O", 0.2138, 0.9313, 0.7896], ["Zr", 0.5235, 0.4152, 0.9263], ["O", 0.16, 0.812, 0.7304], ["N", 0.3955, 0.7964, 0.6979], ["O", 0.9275, 0.1676, 0.8638], ["Al", 0.0104, 0.8451, 0.6552], ["N", 0.0328, 0.793, 0.8716], ["Zr", 0.882, 0.2721, 0.7897], ["O", 0.6703, 0.9976, 0.8603], ["Al", 0.8893, 0.4472, 0.8903], ["Al", 0.9629, 0.6319, 0.9474], ["O", 0.6745, 0.6795, 0.8436], ["O", 0.8443, 0.1518, 0.7496], ["N", 0.8788, 0.2009, 0.6469], ["Al", 0.5657, 0.5581, 0.8183], ["N", 0.7697, 0.383, 0.7968], ["O", 0.204, 0.3166, 0.8583], ["Al", 0.7662, 0.987, 0.7683], ["N", 0.1424, 0.5322, 0.6829], ["Al", 0.6043, 0.349, 0.8612], ["Al", 0.2824, 0.5207, 0.6634], ["O", 0.2874, 0.5054, 0.7341], ["O", 0.6175, 0.8215, 0.6453], ["O", 0.4401, 0.0173, 0.742], ["Al", 0.7859, 0.1199, 0.8875], ["N", 0.8363, 0.6914, 0.6438], ["Al", 0.5206, 0.8879, 0.6676], ["Zr", 0.8208, 0.9617, 0.838], ["O", 0.2203, 0.0829, 0.7417], ["O", 0.3131, 0.7438, 0.7627], ["Zr", 0.801, 0.6857, 0.8754], ["N", 0.506, 0.9722, 0.9579], ["O", 0.705, 0.834, 0.7946], ["O", 0.8211, 0.035, 0.9167], ["Al", 0.1569, 0.6658, 0.6546], ["Zr", 0.1708, 0.7774, 0.9016], ["Al", 0.0598, 0.9737, 0.8771], ["Al", 0.3796, 0.3236, 0.6577], ["Al", 0.1561, 0.0029, 0.9426], ["O", 0.8263, 0.6569, 0.9622], ["O", 0.04, 0.2366, 0.7022], ["N", 0.7807, 0.2693, 0.9051], ["Zr", 0.4829, 0.77, 0.7874], ["Al", 0.3963, 0.4578, 0.7147], ["N", 0.7935, 0.4799, 0.8605], ["Al", 0.8168, 0.7612, 0.7839], ["Al", 0.6969, 0.1751, 0.6641], ["O", 0.0847, 0.3172, 0.7691], ["Al", 0.8274, 0.522, 0.6561], ["N", 0.8751, 0.9008, 0.872], ["N", 0.123, 0.8176, 0.9503], ["O", 0.4365, 0.3999, 0.7469], ["N", 0.2094, 0.3383, 0.6467], ["O", 0.2885, 0.8612, 0.8623], ["Al", 0.5778, 0.2785, 0.8087], ["Zr", 0.636, 0.6617, 0.6633], ["Al", 0.1916, 0.9679, 0.7126], ["O", 0.3319, 0.4107, 0.9137], ["N", 0.7469, 0.084, 0.8029], ["O", 0.056, 0.4703, 0.881], ["O", 0.3404, 0.0532, 0.6923], ["Zr", 0.2295, 0.6511, 0.7209], ["N", 0.5137, 0.0247, 0.6447], ["Al", 0.4599, 0.1001, 0.9438], ["N", 0.6742, 0.598, 0.912], ["Al", 0.7425, 0.4874, 0.7695], ["N", 0.556, 0.1715, 0.8411], ["O", 0.0131, 0.0974, 0.8152], ["O", 0.0302, 0.286, 0.9265], ["Al", 0.69, 0.6864, 0.9469], ["O", 0.5367, 0.5362, 0.9621], ["Al", 0.526, 0.9413, 0.7224], ["O", 0.5351, 0.3911, 0.8293], ["O", 0.8028, 0.1453, 0.9623], ["Al", 0.604, 0.0396, 0.8298], ["Al", 0.0512, 0.3429, 0.8587], ["Al", 0.893, 0.4806, 0.8282], ["O", 0.0327, 0.9055, 0.6922], ["O", 0.486, 0.2243, 0.7771], ["O", 0.6771, 0.582, 0.7886], ["O", 0.4633, 0.8884, 0.8143], ["O", 0.2536, 0.2312, 0.7965], ["O", 0.6821, 0.3799, 0.737], ["Al", 0.2855, 0.8884, 0.7607], ["Al", 0.3467, 0.0175, 0.6564], ["O", 0.3411, 0.1634, 0.6403], ["Zr", 0.2963, 0.4089, 0.7751], ["O", 0.7039, 0.7093, 0.7037], ["O", 0.5635, 0.8279, 0.921], ["O", 0.8166, 0.3112, 0.6888], ["O", 0.6018, 0.8896, 0.7499], ["Al", 0.8351, 0.4263, 0.7166], ["N", 0.8723, 0.5776, 0.6942], ["N", 0.1356, 0.0935, 0.9086], ["O", 0.3347, 0.6521, 0.963], ["O", 0.9777, 0.4379, 0.7358], ["O", 0.0222, 0.0283, 0.9597], ["O", 0.7124, 0.8408, 0.9641], ["O", 0.2703, 0.6821, 0.9146], ["O", 0.3522, 0.9989, 0.9123], ["O", 0.9814, 0.3754, 0.8265], ["O", 0.39, 0.3164, 0.6954], ["Al", 0.4143, 0.7938, 0.9384], ["O", 0.3074, 0.6591, 0.6392], ["O", 0.8694, 0.6606, 0.7569], ["O", 0.6374, 0.0324, 0.6916], ["N", 0.4175, 0.5681, 0.8011], ["O", 0.5846, 0.2853, 0.9545], ["O", 0.3176, 0.1176, 0.9598], ["O", 0.9013, 0.9252, 0.759], ["O", 0.0339, 0.6379, 0.8179], ["Al", 0.8786, 0.2964, 0.9391], ["Zr", 0.8824, 0.7321, 0.7172], ["Al", 0.1825, 0.1928, 0.8317], ["Al", 0.9729, 0.3906, 0.6671], ["Al", 0.9996, 0.2884, 0.7349], ["Zr", 0.3846, 0.0722, 0.8698], ["O", 0.961, 0.8465, 0.8078], ["N", 0.4569, 0.2815, 0.8881], ["Al", 0.9961, 0.1127, 0.9286], ["Zr", 0.451, 0.2199, 0.7373], ["O", 0.9538, 0.6084, 0.9104], ["Zr", 0.0289, 0.1626, 0.6642], ["Zr", 0.2067, 0.4757, 0.9352], ["O", 0.6981, 0.3387, 0.6442], ["O", 0.2177, 0.3656, 0.966], ["N", 0.9853, 0.5241, 0.6408], ["O", 0.4313, 0.5668, 0.6845], ["N", 0.5225, 0.4806, 0.6414], ["Al", 0.6825, 0.9665, 0.9431], ["N", 0.1769, 0.8433, 0.6453], ["Al", 0.2741, 0.2666, 0.89], ["O", 0.0098, 0.9948, 0.6406], ["N", 0.2107, 0.0647, 0.8504], ["Zr", 0.1307, 0.8241, 0.8321]]}, "definitions": "The barrier for holes is the channel's valence edge less the insulator's, and that for electrons is the insulator's conduction edge less the channel's. By our own rule, the glass's valence edge passes over one filled level for every 20 anions, which in oxides usually puts it 0.2 to 0.7 eV under the highest, and with nitrogen can put it further. Its conduction edge passes over up to as many empty levels that are spread over fewer than ten atoms.", "run_times": ["r²SCAN and HSE06 on the channel's crystal (4 atoms): 11 s on 16 vCPUs (Intel Xeon).", "melt, quench and vibrations of the glass with PET-MAD, 6 runs (122 atoms): 2,554 to 2,665 s each on 4 vCPUs (AMD EPYC).", "r²SCAN relaxation of the glass in the DFT code, 6 runs (122 atoms): 115 to 336 s each on 16 vCPUs (AMD EPYC, Intel Xeon).", "levels of the glass in the DFT code, once with HSE06 and twice with dielectric-dependent PBE0, 6 runs (122 atoms): 195 to 319 s each on 16 vCPUs (AMD EPYC, Intel Xeon).", "melt and quench of the insulator on the channel with PET-MAD, 10 runs (305 atoms): 1,423 to 2,037 s each on 16 vCPUs (AMD EPYC).", "r²SCAN relaxation of the stack in the DFT code, 10 runs (395 atoms): 333 to 900 s each on 16 vCPUs (AMD EPYC, Intel Xeon)."]}